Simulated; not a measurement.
{"formula": "Rb3Pr2PmS6", "space_group": "C2/m", "property": "electric field gradients and quadrupole couplings", "method": {"name": "r²SCAN+rVV10", "program": "our DFT code", "known_error": "In our tests on 74 crystals, 83 quadrupole couplings of various elements lay typically 10% from the measured ones, and within 25% four times in five, though small ones can be far off."}, "notes": ["The gradients are for atoms at rest. Vzz is the tensor's principal value of largest size. A coupling is the size of eQVzz/h, for the isotope's tabulated quadrupole moment Q (Stone, IAEA, INDC(NDS)-0833, 2021). A site's number counts its element's sites in the structure's order.", "Any hyperfine field from the 4f moments of Pr and Pm is left out.", "The remaining notes are on the crystal's structure and ground state.", "Pr and Pm are calculated as trivalent, with their 4f electrons held in the core, so those moments and levels are left out. Their PAW files are pslibrary's, regenerated with an added f projector that was set by agreement with VASP.", "The gap in r²SCAN+rVV10 is usually too narrow, but the 4f levels that are left out, above all Pr's and Tb's, can really lie inside a wide gap, and make the real one narrower still."], "values": {"sites": {"Rb1": {"Vzz_1e21_V_per_m2": -5.24, "asymmetry": 0.01, "Vzz_axis": "at 45° to its shortest bond (to S)", "isotope": "87Rb", "quadrupole_coupling_size_MHz": 16.9, "highest_NQR_line_MHz": 8.45}, "Rb2": {"Vzz_1e21_V_per_m2": -5.22, "asymmetry": 0.0, "Vzz_axis": "at 45° to its shortest bond (to S)", "isotope": "87Rb", "quadrupole_coupling_size_MHz": 16.8, "highest_NQR_line_MHz": 8.42}, "Pr": {"Vzz_1e21_V_per_m2": null}, "Pm": {"Vzz_1e21_V_per_m2": null}, "S1": {"Vzz_1e21_V_per_m2": 0.151, "asymmetry": 0.3, "isotope": "33S", "quadrupole_coupling_size_MHz": 0.253, "highest_NQR_line_MHz": 0.128}, "S2": {"Vzz_1e21_V_per_m2": 0.157, "asymmetry": 0.39, "isotope": "33S", "quadrupole_coupling_size_MHz": 0.264, "highest_NQR_line_MHz": 0.135}}}, "structure": {"cell": {"a": 7.286, "b": 12.621, "c": 8.01, "beta": 107.65}, "sites": [["Rb", "2a", 0, 0, 0], ["Rb", "4g", 0, 0.3328, 0], ["Pr", "4h", 0, 0.1667, 0.5], ["Pm", "2d", 0, 0.5, 0.5], ["S", "4i", 0.2373, 0, 0.7006], ["S", "8j", 0.2316, 0.3352, 0.7007]], "relaxed_in": "r²SCAN+rVV10", "starting_structure": "a calculated one from the Alexandria database"}, "ground_state": {"method": "r²SCAN+rVV10", "program": "our DFT code", "energy_above_hull_meV_per_atom": 1, "magnetic_order_without_4f_moments": "none"}, "notes_on_the_results": {"notes": ["In 10²¹ V/m², Vzz comes out as +4.78 (asymmetry 0.00) at Pr and +4.0 (asymmetry 0.01) at Pm. That isn't given as a value, since the 4f electrons are frozen as a round shell, which leaves out their own gradient."]}, "run_times": {"this_property": ["Our DFT code, r²SCAN+rVV10 single point with electric field gradients (12 atoms, 108 k-points): 8 s on 16 vCPUs (Intel Xeon)."]}}